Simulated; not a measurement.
{"formula": "Mn3GeN", "space_group": "I4/mcm", "property": "magnetocrystalline anisotropy and orbital moments", "method": {"name": "r²SCAN with spin–orbit coupling, in the projected form, by second variation, summed by tetrahedra, without the spins' canting", "program": "dft", "known_error": "On 20 ferromagnetic metals in our tests, given their measured structures and orders, it had the measured easy direction for 16 and the anisotropy constant within a factor of two for 10, but another order can reverse its sign. r²SCAN has no unique form for spins that can tilt. On 60 random magnets with small cells, in the DFT code but with smearing, older PAW data and coarser k-meshes, the spin–orbit part in its multicollinear form, which we trust less, differed from the projected form's by a median of 21%, and had the other sign for 6."}, "notes": ["The anisotropy field is 2K/M, the magnetic hardness is √(K/μ₀M²), and the bound on the energy product is for a coercivity as large as that field.", "The anisotropy is for 0 K, and includes the dipolar energy. We haven't tested the orbital moments against measurements.", "The remaining notes are on the crystal's structure and ground state.", "r²SCAN can give a metal moments that are too large, or that the real one lacks, and can choose the wrong order.", "r²SCAN's large moments on Mn made several metals' volumes over 5% too large in our tests."], "values": {"anisotropy_constant_MJ_per_m3": 0.41, "anisotropy_energy_meV_per_magnetic_atom": 0.054, "easy_axis": "c", "direction_is_clear_of_the_k_point_error": true, "anisotropy_field_T": 1.7, "magnetic_hardness_parameter": 1.19, "bound_on_the_energy_product_kJ_per_m3": 73, "spin_magnetisation_T": 0.61, "orbital_moments_μB": {"spins along c": {"Mn1": 0.018, "Mn2": 0.01, "Ge": 0.003, "N": -0.004}, "spins along a": {"Mn1": 0.005, "Mn2": 0.012, "Ge": 0.0, "N": 0.0}}}, "measured": ["Measured: saturation moment per atom 0.158 μB (T4 tetragonal, approximate, extrapolated to 0 K and infinite field)."], "structure": {"cell": {"a": 5.534, "c": 8.19}, "sites": [["Mn", "4a", 0, 0, 0.25], ["Mn", "8h", 0.201, 0.701, 0], ["Ge", "4b", 0, 0.5, 0.25], ["N", "4c", 0, 0, 0]], "relaxed_in": "r²SCAN", "starting_structure": "a calculated one from the Materials Project"}, "ground_state": {"method": "r²SCAN", "program": "dft", "energy_above_hull_meV_per_atom": 9, "magnetic_order": "ferrimagnetic"}, "notes_on_the_results": {"notes": ["In the calculated order, spins are parallel out to 2.82 Å, and opposed in all of the Mn1–Mn2 pairs at 2.86 Å and in none of the Mn2–Mn2 pairs at 3.15 Å. An element's sites are numbered as they come in the structure. The real crystal's pattern can be another.", "Spin–orbit coupling is added to the collinear state by second variation. In r²SCAN the spin moments within atomic spheres are Mn1 −3.24, Mn2 3.07 μB.", "The easy axis is c. Spins at right angles to it, along a, cost 0.054 meV per magnetic atom more, so K = 0.41 MJ/m³, to within about 0.01 from the k-points and how they are summed.", "In meV per magnetic atom, the energy along a less that along c is made of +0.147 from spin–orbit coupling in second variation with smearing, +0.001 from removing the smearing and −0.094 from the dipolar fields between the atoms (without a sample's shape). Half the change in each element's spin–orbit energy is Mn +0.132, Ge +0.015, N −0.001. That splits what two elements cause together equally between them, and would add up to the first part if second order were exact.", "Orbital moments are means over a site's atoms, projected on orthogonalised (Löwdin) atomic orbitals, in second variation, and positive where parallel to the atom's spin.", "The dipolar part is summed over the spin density of the run without spin–orbit coupling. It leaves out each atom's field on itself, taking an atom to be all the points that lie nearest to it. With touching spheres as the atoms, it would be −0.088 meV per magnetic atom, in place of −0.094.", "In its projected form, r²SCAN sees the spin density only along the direction that is being tested, so a tilt of the spins away from that direction has no exchange field. Symmetry lets the spins cant when they lie along some of these directions. The projected form leaves out the energy of that canting, which can exceed the whole anisotropy, and reverse its sign.", "The finest k-mesh has 2,744 points. The directions' energies are summed on it by tetrahedra, which have no smearing but converge more slowly with the k-mesh. The density, the spin and orbital moments and the elements' shares have a Gaussian smearing of 0.1 eV. The PAW data and the cutoff, of 561 eV, are the defaults of the DFT code.", "The remaining notes are on the crystal's structure and ground state.", "The crystal lies 9 meV per atom above another structure of this formula, one built by analogy with a form of V₃GeN, in space group Cmcm."]}, "run_times": {"this_property": ["r²SCAN single point (10 atoms, 7×7×7 k-mesh, spin-polarised): 14 s on 4 vCPUs (Intel Xeon).", "NumPy and SciPy, dipolar sum over the spin density: 4 s on 4 vCPUs (Intel Xeon).", "r²SCAN single point with force-theorem magnetic anisotropy, continued from the converged state (10 atoms, 7×7×7 k-mesh, 14×14×14 k-mesh for the non-self-consistent bands, spin-polarised): 2.1 min on 4 vCPUs (Intel Xeon).", "Together these used 9.8 vCPU-minutes."]}}